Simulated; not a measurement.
{"formula": "BaSrAuGe3", "space_group": "Fmmm", "property": "plasma frequency and Fermi velocity", "method": {"name": "r²SCAN", "program": "The DFT code and BoltzTraP2 26.3.1", "known_error": "In our tests on 28 metals, its plasma frequencies missed the measured ones by 13% in the median and were mostly too high, most of all in the magnets Fe and FeSn, at 1.7 and 2.6 times the measured."}, "notes": ["BoltzTraP2 interpolated the bands from 5449 irreducible k-points. The sums over the Fermi surface are at 300 K, without spin–orbit coupling. The plasma frequency is Drude's, unscreened. All electrons are taken to have one mean free path λ, which isn't calculated. Correlations that make electrons heavier are left out."], "values": {"plasma_frequency_eV": 1.62, "rms_fermi_velocity_1e5_m_per_s": 3.79, "resistivity_times_mean_free_path_1e-16_ohm_m2": 82.6, "lowest_plasma_frequency_eV": 1.11, "highest_plasma_frequency_eV": 2.13, "resistivity_times_mean_free_path_along_best_axis_1e-16_ohm_m2": 48.8, "resistivity_times_mean_free_path_along_worst_axis_1e-16_ohm_m2": 149}, "structure": {"cell": {"a": 8.739, "b": 9.605, "c": 15.154}, "sites": [["Ba", "8f", 0.25, 0.25, 0.25], ["Sr", "8h", 0, 0.2468, 0], ["Au", "8i", 0, 0, 0.3366], ["Ge", "8i", 0, 0, 0.164], ["Ge", "16n", 0.248, 0, 0.0811]], "relaxed_in": "r²SCAN", "starting_structure": "a calculated one from the Open Quantum Materials Database"}, "ground_state": {"method": "r²SCAN", "program": "dft", "energy_above_hull_meV_per_atom": 14, "magnetic_order": "none"}, "notes_on_the_results": {"notes": ["The plasma frequency is 2.13 eV along a, 1.45 along c and 1.11 along b, with a root mean square of 1.62. On their own k-mesh, these sums have 0.19 states per eV and atom at the Fermi level.", "The resistivity times λ is 48.8 × 10⁻¹⁶ Ω m² along a, 110 along c and 149 along b, with a harmonic mean of 82.6.", "The remaining notes are on the crystal's structure and ground state.", "Another structure of this formula, one from OQMD in space group Fmmm too but with its atoms arranged differently, lies 11 meV per atom below the crystal."]}, "run_times": {"this_property": ["r²SCAN single point with band energies, 15 runs (12 atoms, 147 k-points): from 19 s (bands at 50 k-points) to 81 s (bands at 1,016 k-points) on 16 vCPUs, summing to 11 min.", "BoltzTraP2, band interpolation and Boltzmann transport, 5 runs (12 atoms, 6 bands): from 3 s (50 irreducible k-points) to 28 s (2,032 irreducible k-points) on 4 vCPUs (AMD EPYC), summing to 46 s.", "BoltzTraP2, band interpolation and Boltzmann transport (12 atoms, 6 bands, 5,449 irreducible k-points): 2.2 min on 32 vCPUs (AMD EPYC).", "Together these used 4.2 vCPU-hours."]}}